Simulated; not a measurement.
{"formula": "NbMn2B4", "space_group": "Immm", "property": "plasma frequency and Fermi velocity", "method": {"name": "r²SCAN", "program": "The DFT code and BoltzTraP2 26.3.1", "known_error": "In our tests on 28 metals, its plasma frequencies missed the measured ones by 13% in the median and were mostly too high, most of all in the magnets Fe and FeSn, at 1.7 and 2.6 times the measured."}, "notes": ["BoltzTraP2 interpolated the bands from 1331 irreducible k-points. The sums over the Fermi surface are at 300 K, without spin–orbit coupling. The plasma frequency is Drude's, unscreened. All electrons are taken to have one mean free path λ, which isn't calculated. Correlations that make electrons heavier are left out.", "These are the figures of the magnetic order that is given, and can change much with that order.", "The remaining notes are on the crystal's structure and ground state.", "r²SCAN can give a metal moments that are too large, or that the real one lacks, and can choose the wrong order."], "structure": {"cell": {"a": 3.027, "b": 3.166, "c": 12.95}, "sites": [["Nb", "2a", 0, 0, 0], ["Mn", "4j", 0.5, 0, 0.1877], ["B", "4i", 0, 0, 0.4285], ["B", "4j", 0.5, 0, 0.3548]], "relaxed_in": "r²SCAN", "starting_structure": "a calculated one, made by putting other elements into a structure from the Materials Project or the Crystallography Open Database and relaxing it with the learned potential PET-OMat"}, "values": {"plasma_frequency_eV": 3.98, "rms_fermi_velocity_1e5_m_per_s": 4.65, "resistivity_times_mean_free_path_1e-16_ohm_m2": 15.4, "lowest_plasma_frequency_eV": 3.78, "highest_plasma_frequency_eV": 4.28, "resistivity_times_mean_free_path_along_best_axis_1e-16_ohm_m2": 12.8, "resistivity_times_mean_free_path_along_worst_axis_1e-16_ohm_m2": 17.3, "spin_polarisation_of_current_percent": -7}, "ground_state": {"method": "r²SCAN", "program": "dft", "energy_above_hull_meV_per_atom": 0, "magnetic_order": "ferromagnetic"}, "notes_on_the_results": {"notes": ["The plasma frequency is 4.28 eV along a, 3.87 along b and 3.78 along c, with a root mean square of 3.98.", "The resistivity times λ is 12.8 × 10⁻¹⁶ Ω m² along a, 17.0 along b and 17.3 along c, with a harmonic mean of 15.4.", "The mean plasma frequency is 2.72 eV for the majority spin and 2.91 eV for the minority spin, which add in squares. In these sums the two spins have 0.09 and 0.15 states per eV and atom, with root-mean-square velocities of 5.15 and 4.31 × 10⁵ m/s. With one relaxation time, the current's spin polarisation is 7%, in favour of the minority spin."]}, "run_times": {"this_property": ["r²SCAN single point with band energies, 6 runs (7 atoms, 1,600 k-points, spin-polarised): from 13 s (bands at 192 k-points) to 17 s (bands at 666 k-points) on 16 vCPUs (AMD EPYC), summing to 88 s.", "BoltzTraP2, band interpolation and Boltzmann transport, 3 runs (7 atoms): from 9 s (7 bands, 192 irreducible k-points) to 25 s (9 bands, 1,331 irreducible k-points) on 4 vCPUs (AMD EPYC), summing to 44 s.", "Together these used 26 vCPU-minutes."]}}